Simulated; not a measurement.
{"formula": "MnTe2", "space_group": "R-3m", "property": "band gap", "method": {"name": "HSE06, without phonons or spin–orbit coupling", "program": "dft", "known_error": "In our tests HSE06 left no gap in two magnets that are measured to have one of about 1 eV or more."}, "notes": ["The calculation keeps the crystal's symmetry, so it could miss a gap that needs orbitals or charges to order, or atoms to pair.", "The remaining notes are on the crystal's structure and ground state.", "r²SCAN+rVV10 can give a metal moments that are too large, or that the real one lacks, and can choose the wrong order.", "r²SCAN's large moments on Mn made several metals' volumes over 5% too large in our tests."], "caution": "The crystal's structure or ground state is in some doubt; see the notes after the results.", "values": {"band_gap_eV": 0.0}, "structure": {"cell": {"a": 3.852, "c": 18.844}, "sites": [["Mn", "3a", 0, 0, 0], ["Te", "6c", 0, 0, 0.2516]], "relaxed_in": "r²SCAN+rVV10", "starting_structure": "a calculated one from the Open Quantum Materials Database"}, "ground_state": {"method": "r²SCAN+rVV10", "program": "dft", "energy_above_hull_meV_per_atom": 12, "band_gap_eV": 0.0, "band_gap_with_spin_orbit_eV": 0.0, "magnetic_order": "ferromagnetic"}, "notes_on_the_results": {"notes": ["Neither spin has a gap at the Fermi level in HSE06.", "The remaining notes are on the crystal's structure and ground state.", "The crystal's relaxation began in space group C2/m with 3 atoms in the primitive cell, and ended within 0.03 Å of the higher symmetry of space group R-3m.", "The crystal lies 12 meV per atom above another structure of this formula, one built by analogy with a form of VTe₂, in space group P-3m1.", "Another structure of this formula, a measured one (COD 1011352) in space group Pa-3, lies 7 meV per atom below the crystal."]}, "run_times": {"this_property": ["HSE06 single point with band energies, 2 runs (3 atoms, 196 k-points, bands at 6 k-points, spin-polarised): 26 to 31 s each on 16 vCPUs (Intel Xeon).", "PBEsol+U single point, 2 runs (3 atoms, 32 k-points, spin-polarised): 3 to 4 s each on 4 vCPUs (Intel Xeon).", "PBEsol+U search for the lowest filling of the orbitals (3 atoms, 32 k-points, spin-polarised, light settings): 2 s on 4 vCPUs (Intel Xeon).", "Together these used 16 vCPU-minutes."]}}